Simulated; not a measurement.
{"formula": "Ac5Np2O12", "space_group": "P1", "property": "Bader charges", "method": {"name": "r²SCAN+U (U = 1 eV on Np), with Bader's analysis of the density", "program": "our DFT code", "known_error": "In our tests on over 100 crystals, our DFT code's and VASP's mean charges of an element differed by 0.01 e in the median, and by about 0.3 e at most, in perchlorates, where our DFT code's match a calculation with all the electrons."}, "notes": ["Sites are numbered by element in the order of the structure's list, and are given only where an element's atoms differ by 0.05 e or more.", "A Bader charge is not an oxidation state: in a salt it's usually smaller, and in an alloy it also counts how the atoms share the space.", "Our own script averages the atoms' charges, and gives any maximum of the density on a bond between two like atoms of a non-metal or metalloid to those atoms.", "The values leave out spin–orbit coupling.", "The remaining notes are on the crystal's structure and ground state.", "The ground state's moments on neptunium are the spins alone, without the orbital moments that spin–orbit coupling brings. The real moments on neptunium, and their order, may be quite different, or they may vanish.", "With spin–orbit coupling a gap in r²SCAN+U is usually too narrow, so it needn't be nearer the real one than the gap without.", "r²SCAN+U can choose the wrong magnetic order, or give one to a crystal that really has none.", "With a U, an order of the f orbitals can distort a crystal far more than it really does."], "caution": "The crystal's structure or ground state is in some doubt; see the notes after the results.", "structure": {"cell": {"a": 6.692, "b": 7.539, "c": 8.076, "alpha": 74.62, "beta": 89.98, "gamma": 63.76}, "sites": [["Ac", "1a", 0, 0, 0], ["Ac", "1a", 0.0054, 0, 0.5345], ["Ac", "1a", 0.3951, 0.2105, 0.7294], ["Ac", "1a", 0.3998, 0.2122, 0.1946], ["Ac", "1a", 0.6947, 0.6049, 0.8649], ["Np", "1a", 0.4546, 0.6056, 0.3649], ["Np", "1a", 0.9445, 0.6047, 0.3653], ["O", "1a", 0.1064, 0.2901, 0.9449], ["O", "1a", 0.1451, 0.2695, 0.4467], ["O", "1a", 0.2042, 0.6117, 0.5437], ["O", "1a", 0.208, 0.6026, 0.1851], ["O", "1a", 0.2761, 0.922, 0.2852], ["O", "1a", 0.2945, 0.9164, 0.7888], ["O", "1a", 0.5956, 0.2878, 0.444], ["O", "1a", 0.6054, 0.2944, 0.9409], ["O", "1a", 0.6925, 0.6062, 0.1806], ["O", "1a", 0.6989, 0.5952, 0.5521], ["O", "1a", 0.7901, 0.9206, 0.7849], ["O", "1a", 0.8066, 0.9401, 0.2829]], "relaxed_in": "r²SCAN+U (U = 1 eV on Np)", "starting_structure": "a calculated one from the Alexandria database"}, "values": {"mean_charges_e": {"Ac": 2.27, "Np": 2.52, "O": -1.37}, "charges_of_unlike_sites_e": {"Ac1": 2.24, "Ac2": 2.29, "Ac3": 2.24, "Ac4": 2.29, "Ac5": 2.31, "Np1": 2.61, "Np2": 2.44, "O1": -1.48, "O2": -1.37, "O3": -1.31, "O4": -1.31, "O5": -1.26, "O6": -1.48, "O7": -1.27, "O8": -1.47, "O9": -1.3, "O10": -1.31, "O11": -1.48, "O12": -1.37}, "mean_basin_volumes_Å3": {"Ac": 23.1, "Np": 15.7, "O": 16.9}}, "ground_state": {"method": "r²SCAN+U", "program": "our DFT code", "energy_above_hull_meV_per_atom": 72, "magnetic_order": "ferromagnetic", "kind_of_order_is_decided_in_this_method": false}, "notes_on_the_results": {"notes": ["The remaining notes are on the crystal's structure and ground state.", "The crystal's structure is within 0.1 Å of space group C2.", "The crystal's relaxation began in space group C2/m with 19 atoms in the primitive cell, and didn't keep that symmetry.", "The magnetic order is undecided, since an order that lay near or below parallel spins in rougher runs has no final run on this structure."]}, "run_times": {"this_property": ["Our DFT code, r²SCAN+U single point with Bader charges (19 atoms, 120 k-points, spin-polarised): 3.1 min on 16 vCPUs (Intel Xeon)."]}}